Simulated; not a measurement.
{"formula": "LiSmP4O12", "space_group": "C2/c", "property": "Bader charges", "method": {"name": "r²SCAN, with Bader's analysis of the density", "program": "our DFT code", "known_error": "In our tests on ten compounds of lanthanides with 4f in the core, our DFT code's charge on the lanthanide was 0.03 to 0.08 e higher than VASP's, and no other element's differed by more."}, "notes": ["Sites are numbered by element in the order of the structure's list, and are given only where an element's atoms differ by 0.05 e or more.", "A Bader charge is not an oxidation state: in a salt it's usually smaller, and in an alloy it also counts how the atoms share the space.", "Our own script averages the atoms' charges, and gives any maximum of the density on a bond between two like atoms of a non-metal or metalloid to those atoms.", "The remaining notes are on the crystal's structure and ground state.", "Sm is calculated as trivalent, with its 4f electrons held in the core, so their moment and levels are left out. Its PAW file is pslibrary's, regenerated with an added f projector that was set by agreement with VASP.", "Sm's empty 4f level may really lie below the conduction band, and narrow the gap.", "The gap in r²SCAN is usually too narrow, unless a real 4f level lies inside it."], "values": {"mean_charges_e": {"Li": 0.91, "Sm": 2.4, "P": 3.89, "O": -1.57}, "charges_of_unlike_sites_e": {"O1": -1.57, "O2": -1.56, "O3": -1.54, "O4": -1.54, "O5": -1.61, "O6": -1.6}, "mean_basin_volumes_Å3": {"Li": 3.1, "Sm": 15.0, "P": 2.8, "O": 16.1}}, "structure": {"cell": {"a": 16.391, "b": 7.043, "c": 9.709, "beta": 126.25}, "sites": [["Li", "4e", 0, 0.2042, 0.25], ["Sm", "4e", 0, 0.7017, 0.25], ["P", "8f", 0.1379, 0.0554, 0.1624], ["P", "8f", 0.1476, 0.3455, 0.5967], ["O", "8f", 0.065, 0.0047, 0.2022], ["O", "8f", 0.0724, 0.408, 0.4164], ["O", "8f", 0.1138, 0.2193, 0.0475], ["O", "8f", 0.1294, 0.3858, 0.7266], ["O", "8f", 0.1585, 0.1208, 0.5844], ["O", "8f", 0.2442, 0.083, 0.3443]], "relaxed_in": "r²SCAN", "starting_structure": "a measured one from the Crystallography Open Database"}, "ground_state": {"method": "r²SCAN", "program": "our DFT code", "energy_above_hull_meV_per_atom": 0, "magnetic_order_without_4f_moments": "none"}, "run_times": {"this_property": ["Our DFT code, r²SCAN single point with Bader charges (36 atoms, 96 k-points): 32 s on 16 vCPUs (AMD EPYC)."]}}